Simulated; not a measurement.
{"formula": "CuInO2", "space_group": "R-3m", "property": "the optical frequencies, with the atoms that move in each", "method": {"name": "lattice dynamics at Γ, starting from the crystal as relaxed in rev-vdW-DF2", "program": "VASP 6.6.1", "run_in": "rev-vdW-DF2", "as_run": ["VASP calculated the vibrations at Γ from displacements in rev-vdW-DF2, for the relaxed crystal."], "in_general": "The harmonic frequencies at the zone centre of the primitive cell are calculated in the ground state's own method and magnetic order, for a metal or an insulator. They leave out the longitudinal shift, anharmonicity and the rest of the zone, so they can't show that a crystal is stable. Against 15 or more crystals' measurements, r²SCAN's and HSE06's highest frequency was typically 2 or 3% off, more if soft. Our DFT code gives the force constants, or VASP the forces on displaced atoms, from which our own scripts take them. The scripts impose the crystal's symmetry and the acoustic sum rule, and find the modes."}, "notes": ["VASP calculated the vibrations at Γ from displacements in rev-vdW-DF2, for the relaxed crystal."], "values": {"lowest_optical_vibration_at_Γ_in_cm⁻¹": 122, "highest_vibration_at_Γ_without_the_longitudinal_shift_in_cm⁻¹": 640}, "structure": {"cell": {"a": 3.329, "c": 17.442}, "sites": [["Cu", "3a", 0, 0, 0], ["In", "3b", 0, 0, 0.5], ["O", "6c", 0, 0, 0.1055]], "relaxed_in": "rev-vdW-DF2", "starting_structure": "a measured one from the Crystallography Open Database"}, "notes_on_the_results": {"notes": ["Optical vibrations at Γ in cm⁻¹, each with the element that has the largest share of its kinetic energy: 122 (×2, 68% Cu), 263 (48% Cu), 332 (×2, 100% O), 363 (×2, 83% O), 597 (77% O), 640 (100% O). In a polar crystal these are the transverse frequencies.", "Each element's frequency in cm⁻¹, if one of its atoms moved in every primitive cell, all in step, with the other atoms held, as a root mean square over sites and directions: Cu 214, In 166 and O 434. That leaves out the forces between an atom and its own copies, the nearest 3.3 Å away, so an atom that moved alone could be far faster. The root mean square of all the frequencies at Γ, with the three acoustic ones as zero, is 335 cm⁻¹."]}, "run_times": {"this_calculation": ["VASP, rev-vdW-DF2 forces in one displaced cell for Γ phonons, 4 runs (4 atoms, 864 k-points): 88 s to 1.9 min each on 16 vCPUs, summing to 6.5 min."]}}